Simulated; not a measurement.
{"material": "amorphous Si₇₄Zr₂₁B₅ oxide", "family": "silicate glasses and oxynitrides", "design": {"base": "Si", "second": "B", "second_percent": 5, "third": "Zr", "third_percent": 21, "fourth": null, "fourth_percent": 0, "nitrogen": 0}, "nominal_atomic_percent": {"B": 1.68, "O": 66.39, "Si": 24.87, "Zr": 7.06}, "method": "One cell of this glass, which learned potentials quenched from the melt and DFT then relaxed. One cell's values scatter about the glass's. Springs kept the hot anions from pairing. So fast a quench leaves more disorder than a real glass has, and the composition may really crystallise or unmix. VASP then calculated the cells in r²SCAN+rVV10 at one k-point, without spin. A cell counts as relaxed if no force is over 0.15 eV/Å. A learned potential proposes how the ions follow a strain or a field, and directions in which it slides are pinned. That can leave one cell's modulus a fifth too high. The moduli are Voigt's averages, an upper bound. Neighbours are counted within 1.32 times the cation's usual distance to its three nearest anions, and their means are over the cations. The mean bond length averages each kind of bond's median. The formation energy is from the elements' crystals and molecules, whose runs had their own cutoff and k-meshes, with no correction. The electrons' responses are plain r²SCAN's. The spectrum is of independent electrons on a finer mesh, with the empty bands raised by HSE06's shift. Tauc's line is fitted where α is 30,000 to 200,000 per cm, and no gap is given where it ends well below the cells' lowest transitions. The index is at 633 nm, from ε∞ in a finite field, with that spectrum's dispersion.", "check_against_measurements": {"summary": "Against measurements on dense films and bulk glasses of oxides and oxynitrides, this method's mean error, and its root-mean-square error in a change, were: density 1% low and 5% (45 cases); Young's modulus 18% low and 21% (29 cases); index 1% high and 3% (34 cases); dielectric constant κ 3% low and 37% (76 cases); Tauc gap 13% low and 23% (31 cases, and 1 with no value). Over amorphous materials of all sorts, they were 1% high and 2% for 50 bond lengths, and 1% high and 13% for 53 coordination numbers. No formation energy or thermal conductivity was compared.", "properties": {"density": {"bar": "met", "least_change_taken_as_resolved": "12%"}, "Young's modulus": {"bar": "missed, with an error in a change of 21% (23% among films), against a bar of 11% and 64% for predicting no change", "least_change_taken_as_resolved": "26%"}, "refractive index": {"bar": "missed, with an error in a change of 4.1% among films, against a bar of 3.5% and 19% for predicting no change", "least_change_taken_as_resolved": "7%"}, "dielectric constant κ": {"bar": "missed, with an error in a change of 37% (45% among films), against a bar of 15% and 90% for predicting no change", "least_change_taken_as_resolved": "57%"}, "Tauc gap": {"bar": "missed, with an error in a change of 23%, against a bar of 9% and 39% for predicting no change", "least_change_taken_as_resolved": "26%"}, "mean bond length": {"bar": "missed, with an error in a change of 2.7% among films, against a bar of 2% and 22% for predicting no change", "least_change_taken_as_resolved": "4%"}, "mean coordination number": {"bar": "missed, with an error in a change of 13% (15% among films), against a bar of 10% and 69% for predicting no change", "least_change_taken_as_resolved": "17%"}}}, "atoms_in_the_cell": {"O": 66, "Si": 25, "Zr": 8}, "density_g_per_cm3": 2.606, "youngs_modulus_gpa": 50.713, "mean_coordination": 4.242, "mean_bond_length_angstrom": 1.729, "formation_energy_ev_per_atom": -3.075, "bulk_modulus_gpa": 40.545, "shear_modulus_gpa": 19.633, "failures": [], "structure_from_the_learned_potential": {"cubic_cell_side_angstrom": 11.652, "positions_angstrom": {"O": [[9.106, 0.894, 4.782], [4.652, 2.262, 3.323], [6.434, 7.173, 2.546], [10.278, 2.741, 6.268], [2.772, 5.461, 5.676], [7.168, 11.078, 5.668], [6.525, 9.658, 1.964], [0.663, 2.506, 1.74], [2.018, 1.602, 8.099], [3.99, 0.215, 5.641], [9.591, 2.152, 1.882], [4.51, 2.677, 7.83], [2.917, 9.464, 5.052], [2.656, 2.717, 5.855], [8.83, 8.436, 2.175], [0.846, 7.478, 0.752], [11.078, 6.45, 2.709], [11.32, 4.62, 0.587], [0.62, 6.923, 5.117], [10.928, 8.931, 4.135], [4.766, 3.109, 0.833], [4.49, 10.888, 0.891], [2.021, 0.223, 3.425], [2.722, 9.061, 0.098], [11.227, 2.03, 3.943], [2.341, 4.452, 0.792], [0.178, 3.869, 9.676], [2.524, 6.841, 2.322], [4.938, 4.785, 2.793], [2.774, 10.182, 7.559], [9.565, 11.235, 10.333], [4.141, 4.759, 10.516], [8.961, 3.644, 8.319], [0.37, 4.953, 6.696], [8.636, 2.123, 10.436], [9.543, 10.613, 6.617], [5.288, 9.469, 5.918], [9.036, 4.711, 10.707], [1.935, 11.466, 0.807], [8.921, 4.746, 1.653], [0.216, 10.631, 9.19], [3.98, 8.649, 2.191], [9.67, 9.105, 8.784], [3.243, 11.182, 10.217], [2.697, 2.532, 10.895], [1.259, 9.437, 2.283], [10.124, 6.799, 0.108], [11.198, 1.46, 11.114], [2.634, 4.229, 8.201], [4.759, 10.696, 3.56], [4.843, 5.823, 7.416], [7.379, 8.795, 4.358], [10.428, 1.465, 8.64], [7.673, 8.829, 6.983], [6.739, 3.94, 9.585], [8.304, 1.282, 7.201], [10.983, 9.041, 11.045], [11.356, 0.034, 2.178], [1.088, 4.612, 3.963], [0.729, 9.106, 6.432], [2.955, 7.632, 7.001], [10.094, 7.973, 6.437], [6.999, 3.066, 2.272], [8.969, 3.446, 4.02], [0.43, 6.82, 9.768], [4.703, 6.956, 4.998]], "Si": [[10.518, 10.029, 9.816], [11.099, 1.664, 2.362], [2.297, 8.306, 1.501], [7.345, 8.49, 2.758], [9.885, 2.322, 4.768], [2.929, 2.766, 7.452], [9.807, 5.203, 0.372], [3.879, 6.468, 6.306], [1.244, 11.139, 2.235], [8.281, 3.603, 9.804], [8.585, 3.351, 2.431], [4.253, 10.387, 5.073], [9.507, 2.309, 7.615], [11.476, 7.481, 11.083], [1.177, 5.415, 5.368], [2.337, 9.053, 6.518], [3.124, 10.658, 0.047], [5.382, 3.298, 2.32], [6.881, 9.482, 5.724], [9.259, 9.117, 7.226], [11.396, 8.218, 5.497], [4.967, 9.987, 2.128], [9.936, 1.16, 10.176], [8.537, 0.132, 6.079], [3.557, 3.722, 11.602]], "Zr": [[3.211, 1.508, 4.405], [1.955, 11.43, 8.776], [0.813, 2.957, 11.394], [10.773, 8.267, 2.297], [4.971, 4.359, 8.765], [0.989, 5.322, 2.126], [4.612, 6.676, 3.085], [0.902, 5.19, 8.579]]}}, "structure_relaxed_by_dft": {"cubic_cell_side_angstrom": 11.66, "positions_angstrom": {"O": [[9.137, 0.894, 4.786], [4.655, 2.24, 3.323], [6.427, 7.167, 2.567], [10.307, 2.741, 6.277], [2.784, 5.482, 5.662], [7.182, 11.092, 5.662], [6.525, 9.653, 1.968], [0.672, 2.52, 1.734], [1.995, 1.626, 8.103], [3.967, 0.233, 5.638], [9.606, 2.168, 1.888], [4.507, 2.677, 7.835], [2.911, 9.477, 5.055], [2.647, 2.744, 5.856], [8.832, 8.414, 2.184], [0.848, 7.481, 0.755], [11.097, 6.446, 2.707], [11.332, 4.616, 0.582], [0.616, 6.921, 5.112], [10.936, 8.938, 4.131], [4.775, 3.124, 0.839], [4.475, 10.895, 0.904], [2.023, 0.209, 3.421], [2.722, 9.059, 0.095], [11.254, 2.034, 3.945], [2.347, 4.457, 0.78], [0.182, 3.875, 9.677], [2.519, 6.842, 2.327], [4.935, 4.776, 2.826], [2.765, 10.204, 7.563], [9.57, 11.235, 10.334], [4.143, 4.761, 10.515], [8.98, 3.644, 8.327], [0.383, 4.946, 6.695], [8.648, 2.118, 10.436], [9.556, 10.62, 6.628], [5.286, 9.5, 5.937], [9.045, 4.704, 10.72], [1.918, 11.461, 0.793], [8.936, 4.753, 1.661], [0.22, 10.627, 9.206], [3.972, 8.657, 2.203], [9.688, 9.094, 8.786], [3.245, 11.191, 10.217], [2.706, 2.528, 10.9], [1.255, 9.442, 2.283], [10.133, 6.798, 0.112], [11.207, 1.45, 11.129], [2.639, 4.245, 8.204], [4.771, 10.7, 3.57], [4.848, 5.834, 7.417], [7.374, 8.806, 4.365], [10.449, 1.461, 8.647], [7.674, 8.844, 6.99], [6.745, 3.935, 9.593], [8.322, 1.288, 7.201], [10.98, 9.045, 11.064], [11.361, 0.043, 2.176], [1.099, 4.603, 3.962], [0.721, 9.108, 6.431], [2.94, 7.643, 7.008], [10.095, 7.974, 6.434], [7.007, 3.075, 2.29], [8.992, 3.451, 4.031], [0.432, 6.834, 9.779], [4.709, 7.0, 5.011]], "Si": [[10.522, 10.024, 9.824], [11.115, 1.674, 2.361], [2.301, 8.311, 1.506], [7.345, 8.485, 2.768], [9.912, 2.326, 4.775], [2.922, 2.777, 7.456], [9.819, 5.2, 0.374], [3.881, 6.49, 6.311], [1.236, 11.141, 2.229], [8.292, 3.6, 9.808], [8.594, 3.36, 2.445], [4.248, 10.406, 5.079], [9.531, 2.31, 7.62], [11.484, 7.488, 11.099], [1.185, 5.417, 5.365], [2.329, 9.069, 6.523], [3.119, 10.659, 0.04], [5.386, 3.294, 2.334], [6.879, 9.498, 5.731], [9.263, 9.12, 7.228], [11.398, 8.217, 5.494], [4.968, 9.993, 2.135], [9.946, 1.153, 10.18], [8.553, 0.135, 6.08], [3.566, 3.722, 11.606]], "Zr": [[3.186, 1.526, 4.403], [1.948, 11.456, 8.785], [0.813, 2.952, 11.386], [10.78, 8.266, 2.297], [4.98, 4.364, 8.764], [0.996, 5.31, 2.124], [4.606, 6.672, 3.101], [0.904, 5.206, 8.58]]}}, "run_times": ["melt and quench on the learned potential PET-MAD-S 1.6 (with VASP's single points, to correct its pressure), 6 runs (99 to 101 atoms): 5,961 to 8,568 s each on 4 vCPUs (AMD EPYC).", "r²SCAN+rVV10 relaxation in VASP, 6 runs (99 to 101 atoms): 297 to 749 s each on 16 vCPUs (AMD EPYC).", "r²SCAN response to a field in VASP, 4 runs (101 atoms): 741 to 2,112 s each on 16 vCPUs (AMD EPYC, Intel Xeon).", "r²SCAN response to a field in VASP (again, by damped steps, as the Born charges had missed their sum rule), 2 runs (101 atoms): 1,234 to 1,772 s each on 16 vCPUs (AMD EPYC, Intel Xeon).", "r²SCAN+rVV10 force constants in VASP, 4 runs (101 atoms): 522 to 845 s each on 16 vCPUs (AMD EPYC).", "r²SCAN+rVV10 elastic constants in VASP, 6 runs (99 to 101 atoms): 733 to 1,701 s each on 16 vCPUs (AMD EPYC, Intel Xeon).", "HSE06 levels in VASP, 4 runs (101 atoms): 195 to 300 s each on 16 vCPUs (AMD EPYC).", "r²SCAN optical spectrum in VASP, 4 runs (101 atoms): 468 to 738 s each on 16 vCPUs (AMD EPYC)."]}